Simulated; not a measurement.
{"material": "amorphous Ge₂₂Sb₁₃S₄₄Se₂₁", "family": "selector and phase-change alloys", "design": {"base": "S", "second": "Ge", "second_percent": 22, "third": "Se", "third_percent": 21, "fourth": "Sb", "fourth_percent": 13}, "nominal_atomic_percent": {"Ge": 22.0, "S": 44.0, "Sb": 13.0, "Se": 21.0}, "method": "A learned potential (a NEP) cooled 6 melts of about 99 atoms (starting temperature 1200 K) at 0.7 K/ps, under 0.3 GPa, and another, PET-MAD, annealed them. r²SCAN+rVV10 then relaxed each glass's atoms and volume at 0 K. The melts were cooled under a load, which was chosen to bring six trial glasses near their measured densities. So fast a quench leaves more disorder than a real glass has, and the composition may really crystallise or unmix. VASP then calculated the cells in r²SCAN+rVV10 at one k-point, without spin. A cell counts as relaxed if no force is over 0.15 eV/Å. A learned potential proposes how the ions follow a strain or a field, and directions in which it slides are pinned. That can leave one cell's modulus a fifth too high. The moduli are Voigt's averages, an upper bound. Neighbours are counted within 0.4 Å of the sum of their covalent radii but not across four-membered rings, and their means are over the atoms. The mean bond length averages each kind of bond's median. The formation energy is from the elements' crystals and molecules, whose runs had their own cutoff and k-meshes, with no correction. The electrons' responses are plain r²SCAN's. The spectrum is of independent electrons on a finer mesh, with the empty bands raised by HSE06's shift. Tauc's line is fitted where α is 100,000 to 400,000 per cm. The index is at 1550 nm, from that spectrum alone. The index leaves out the defects' absorption, below the Tauc gap or under 0.25 eV in r²SCAN. A nearly gapless cell's index can be a fifth from the others'.", "check_against_measurements": {"summary": "Against measurements on chalcogenide films and glasses, this method's mean error, and its root-mean-square error in a change, were: density 3% low and 4% (32 cases, and 1 with no value); Young's modulus 14% low and 20% (32 cases); index 7% high and 11% (18 cases); dielectric constant κ 4% high and 24% (8 cases, and 2 with no value); Tauc gap 22% low and 29% (27 cases). Over amorphous materials of all sorts, they were 1% high and 2% for 50 bond lengths, and 1% high and 13% for 53 coordination numbers. Between like materials the Tauc gap did no better than predicting no change. There were too few cases to judge dielectric constant κ. No formation energy or thermal conductivity was compared.", "properties": {"density": {"bar": "met", "least_change_taken_as_resolved": "10%"}, "Young's modulus": {"bar": "missed, with an error in a change of 20%, against a bar of 13% and 44% for predicting no change", "least_change_taken_as_resolved": "22%"}, "refractive index": {"bar": "missed, with an error in a change of 11%, against a bar of 3.5% and 22% for predicting no change", "least_change_taken_as_resolved": "13%"}, "mean bond length": {"bar": "missed, with an error in a change of 2.7% among films, against a bar of 2% and 22% for predicting no change", "least_change_taken_as_resolved": "4%"}, "mean coordination number": {"bar": "missed, with an error in a change of 13% (15% among films), against a bar of 10% and 69% for predicting no change", "least_change_taken_as_resolved": "17%"}}, "failed": {"Tauc gap, between like materials": "an error in a change of 29%, against a bar of 9% and 24% for predicting no change"}}, "remarks": ["Tauc's line is fitted to the cells' mean r²SCAN spectrum of independent electrons, raised by that much, where α is 100,000 to 400,000 cm⁻¹."], "density_g_per_cm3": {"mean": 3.569, "standard_error": 0.033, "cells": 6}, "youngs_modulus_gpa": {"mean": 16.922, "standard_error": 1.479, "cells": 5}, "refractive_index": {"mean": 2.39, "standard_error": 0.02, "cells": 4}, "static_dielectric_constant": {"mean": 9.321, "standard_error": 0.142, "cells": 3}, "tauc_gap_ev": {"mean": 2.039, "standard_error": 0.119, "cells": 4}, "mean_coordination": {"mean": 2.57, "standard_error": 0.006, "cells": 6}, "mean_bond_length_angstrom": {"mean": 2.353, "standard_error": 0.003, "cells": 6}, "formation_energy_ev_per_atom": {"mean": -0.241, "standard_error": 0.003, "cells": 6}, "reuss_lower_bound_on_youngs_modulus_gpa": 14.568, "neighbours": {"Ge": {"S": {"number": 2.672, "median_distance_angstrom": 2.236}, "Se": {"number": 1.321, "median_distance_angstrom": 2.372}}, "S": {"Ge": {"number": 1.336, "median_distance_angstrom": 2.236}, "S": {"number": 0.023, "median_distance_angstrom": 2.04}, "Sb": {"number": 0.626, "median_distance_angstrom": 2.48}}, "Sb": {"S": {"number": 2.103, "median_distance_angstrom": 2.48}, "Se": {"number": 0.885, "median_distance_angstrom": 2.62}}, "Se": {"Ge": {"number": 1.384, "median_distance_angstrom": 2.372}, "S": {"number": 0.04, "median_distance_angstrom": 2.229}, "Sb": {"number": 0.552, "median_distance_angstrom": 2.62}, "Se": {"number": 0.032, "median_distance_angstrom": 2.341}}}, "spectrum": {"note": "Near and below the gap it includes the defect states that so fast a quench leaves.", "photon_energy_ev": [1.0, 1.5, 2.0, 2.5, 3.0, 3.5, 4.0, 4.5, 5.0], "epsilon_2": [0.032, 0.752, 0.599, 0.82, 2.46, 4.194, 5.511, 6.525, 6.842]}, "notes_on_the_results": {"remarks": ["Cell 2 gave no ions' response. The learned potential, which proposes the ions' moves, kept sliding into other minima.", "Cell 2 gave no elastic constants. The learned potential, which proposes the ions' moves, kept sliding into other minima.", "HSE06's highest filled and lowest empty levels at Γ, which may be a defect's, lie 1.14, 1.04, 1.96, 1.06 eV apart in the cells. It puts the six levels on each side of the gap 0.58 eV further apart, on average, than r²SCAN does.", "The cells' own indices are 2.389, 2.440, 2.388, 2.341, and those cells' mean density is 3.620 g/cm³."]}, "run_times": ["melt and quench on a learned NEP in LAMMPS, and an anneal on PET-MAD-S 1.6, 6 runs (95 to 101 atoms): 653 to 803 s each on 4 vCPUs (Intel Xeon).", "r²SCAN+rVV10 relaxation in VASP, 6 runs (95 to 101 atoms): 353 to 3,164 s each on 16 vCPUs (AMD EPYC, Intel Xeon).", "r²SCAN response to a field in VASP, 4 runs (95 to 101 atoms): 1,294 to 2,706 s each on 16 vCPUs (AMD EPYC, Intel Xeon).", "r²SCAN+rVV10 force constants in VASP, 3 runs (95 to 101 atoms): 569 to 963 s each on 16 vCPUs (AMD EPYC, Intel Xeon).", "r²SCAN+rVV10 elastic constants in VASP, 5 runs (95 to 101 atoms): 773 to 1,552 s each on 16 vCPUs (AMD EPYC, Intel Xeon).", "HSE06 levels in VASP, 4 runs (95 to 101 atoms): 130 to 666 s each on 16 vCPUs (AMD EPYC, Intel Xeon).", "r²SCAN optical spectrum in VASP, 4 runs (95 to 101 atoms): 372 to 780 s each on 16 vCPUs (AMD EPYC).", "r²SCAN+rVV10 force constants in VASP, with no result: 453 s on 16 vCPUs (Intel Xeon).", "r²SCAN+rVV10 elastic constants in VASP, with no result: 297 s on 16 vCPUs (Intel Xeon)."]}